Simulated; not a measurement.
{"property": "adsorption energy", "adsorbate": "ClF3", "adsorbate_name": "chlorine trifluoride", "adsorbate_formula": "ClF3", "surface": "bare CoSi₂(111), ending in a Si–Co–Si trilayer", "series": ["Adsorption of fluorinating gases on bare CoSi₂(111), ending in a Si–Co–Si trilayer, changing the gas", "Adsorption of the compounds MF3 on bare CoSi₂(111), ending in a Si–Co–Si trilayer, changing the central atom M", "Adsorption of ClF3 on bare silicides and aluminides, changing the compound"], "definition": "The energy of the slab with one adsorbate, less those of the relaxed clean slab and the free adsorbate, so that a negative one means binding. It has no zero-point, thermal or spin–orbit term.", "method": "Plane-wave PAW DFT, with a dipole correction and Gaussian smearing of 0.2 eV, extrapolated to none. r²SCAN+rVV10 relaxed the slabs at a cutoff of 570 eV with a shifted 3×3 mesh. rev-vdW-DF2 and vdW-DF2 each relaxed the lowest structure and its references again, with no search of its own (so a looser form may be lower in it) and with the slab scaled to its own lattice, at 510 eV (570 for vdW-DF2). The free adsorbate is in a box, at Γ with 0.01 eV of smearing. The DFT code's cutoffs are the middle of a smooth edge, and its single points have its search for lower electronic states. The slab's runs have no spin.", "slab": "The slab was cut from the bulk crystal, with 3 Si–Co–Si trilayers. The lowest is held at the bulk's places. Its cell has 54 Si and 27 Co, and one adsorbate on one side, which is 0.91 per nm².", "search": "The learned potential PET-MAD with D3 and another learned potential proposed poses from 208 starts and 48 further moves. DFT took a few steps in 18 trials, and went on to relax 11. The search was for the whole molecule, and didn't look for its reactions, whose products may lie much lower. Starts were put in contact, so a barrier may lie between the gas and a structure here.", "known_errors": "This sort of face wasn't checked against measurements. On others r²SCAN+rVV10 mostly bound small adsorbates too strongly, with mean errors of 23% for atoms, radicals and CO on bare metals, 31% for other molecules there and 41% on bare conducting compounds. Against the RPA on its own structures, on Cu, Ru, Mo and TiN, r²SCAN+rVV10 bound molecules more strongly by 0.42 eV on average (44%, in 38 cases), and atoms and radicals by 0.45 eV (12%, in 17). rev-vdW-DF2 did so by 21% and 13%. In 70 random cases, two searches that were at least as thorough as this one differed by over 0.05 eV in five (by up to 1.2 eV, or about 50%), and in a sixth only one of them found a minimum with the molecule whole. So a lower structure is missed in a few per cent or more. In 25 cases, 1.3 to 2 times the area moved the energy by 0.02 eV on average (1%), and 0.19 at most. On ten metallic faces two more held layers moved CO's and O's energies by 0.06 eV on average (2%), and by 0.13 at most.", "doubts": ["Some of these results are doubtful; see the notes after them."], "outcome": "No start stayed whole when DFT relaxed it, even one that began with no bond to the surface, so there is no value for the whole adsorbate. The rest is for the lowest product of those starts or of the same at other sites, which needn't be the lowest that there is.", "energy_of_that_product_eV": {"r²SCAN+rVV10": -13.34, "rev-vdW-DF2": -11.86, "vdW-DF2": -11.63}, "agreement": "The 3 functionals agree on the sign. They span 1.71 eV, or 13% of r²SCAN+rVV10's value.", "in_r²SCAN+rVV10": {"geometry": {"about": "A bond here is a distance within 0.4 Å of the sum of two covalent radii, or 0.3 Å with H.", "binding": "It is split into Cl (bonded to the surface's Si) and 3 × F (bonded to the surface's Si). Within the adsorbate 3 Cl–F bonds opened.", "bonds_to_the_surface": {"adsorbate F (which had bonds to 1 Cl) to surface Si": {"ang": [1.6, 1.6, 1.6], "bond_index_ICOBI": [0.62, 0.62, 0.62]}, "adsorbate Cl (which had bonds to 3 F) to surface Si": {"ang": [2.06], "bond_index_ICOBI": [0.84]}}, "height_of_its_lowest_F_over_the_outermost_Si_ang": 1.68, "largest_move_in_the_slab_but_for_H_ang": {"Co": 1.03}, "shortest_distance_to_its_periodic_images_ang": 6.52}, "rVV10's_term_within_the_whole_eV": -0.39, "bader_charges_e": {"net_on_the_adsorbate's_atoms": -3.4, "at_its_closest_bonds_before_and_after": {"adsorbate F (which had bonds to 1 Cl)": [-0.47, -0.88], "adsorbate Cl (which had bonds to 3 F)": [1.31, -0.77], "surface Si": [0.41, 1.16]}}, "dipole_of_the_free_adsorbate_debye": 0.57, "work_function_clean_and_covered_eV": [5.33, 5.52], "other_relaxed_structures": [{"binding": "It is split into Cl (bonded to the surface's Co and Si) and 3 × F (bonded to the surface's Si). Within the adsorbate 3 Cl–F bonds opened.", "energy_from_the_same_zero_eV": -12.68}], "structure": {"about": "In Å, from the slab's nearest atom, with z along the outward normal.", "cell_ang": [[11.259, 0.0, 0.0], [-5.629, 9.75, 0.0], [0.0, 0.0, 29.0]], "adsorbate": ["Cl -1.88 3.27 2.07", "F -0.02 0.02 1.60", "F 3.74 0.03 1.59", "F 1.86 3.27 1.59"], "nearest_atoms_of_the_slab": ["Si 0.00 0.00 0.00", "Si 1.85 3.21 -0.01", "Si 3.72 0.00 0.00", "Si -1.88 3.23 0.01", "Co 3.75 4.31 -0.93", "Co 5.63 1.07 -0.93", "Co -1.89 1.06 -0.95", "Co -0.01 4.32 -0.96", "Co -0.01 -2.21 -0.91", "Co 1.86 1.06 -0.98", "Co 3.74 -2.21 -0.91", "Si 3.72 2.16 -1.30", "Si -0.01 2.17 -1.28", "Si 1.86 -1.07 -1.29", "Si 1.86 5.39 -1.33", "Si -1.87 -1.08 -1.31", "Si 5.59 -1.07 -1.31", "Co -3.77 4.32 -0.92"]}}, "as_the_other_functionals_relaxed_it": {"rev-vdW-DF2": {"lattice_longer_by_percent": 0.8, "bond_from_its_F_to_Si_ang": 1.61}, "vdW-DF2": {"lattice_longer_by_percent": 3.1, "bond_from_its_F_to_Si_ang": 1.64}}, "orbital_levels_from_the_vacuum_eV": {"about": "An empty level within 1.2 eV of the vacuum is left out.", "r²SCAN+rVV10": {"free_adsorbate": {"highest_filled": -8.42, "lowest_empty": -4.98}}}, "notes_on_the_results": {"doubts": ["An atom of the slab more than 5 Å from the adsorbate moved by 0.9 Å, so the value may depend on the size of the cell."]}, "runs_below": "They are those on the slab with its adsorbate, and any that ran out of memory. The references' had like inputs, and are left out with their warnings. The first steps were stopped after six on purpose, which the DFT code can call a failure.", "run_times": ["relaxations with a learned potential, and not DFT (85 atoms): 34 s on one shared H100.", "search for poses with the learned potential PET-MAD-S 1.6.0 and D3 (85 atoms): 1,052 s on 16 vCPUs (Intel Xeon).", "r²SCAN+rVV10 first steps from several poses in the DFT code, 5 runs (85 atoms): 495 to 3,939 s each on 8 vCPUs (AMD EPYC, Intel Xeon).", "r²SCAN+rVV10 relaxation, 11 runs (85 atoms): 204 to 5,454 s each on 8 vCPUs (AMD EPYC, Intel Xeon).", "r²SCAN+rVV10 single point, 2 runs (85 atoms): 526 to 669 s each on 8 vCPUs (AMD EPYC, Intel Xeon).", "rev-vdW-DF2 relaxation (85 atoms): 410 s on 8 vCPUs (Intel Xeon).", "rev-vdW-DF2 single point (85 atoms): 191 s on 8 vCPUs (Intel Xeon).", "vdW-DF2 relaxation (85 atoms): 1,060 s on 8 vCPUs (Intel Xeon).", "vdW-DF2 single point (85 atoms): 107 s on 8 vCPUs (AMD EPYC)."]}